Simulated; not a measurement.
{"formula": "TiNi", "space_group": "Pm-3m", "property": "magnetic order and moments", "units": {"net spin moment": "μB per formula unit", "spin moment of Ti": "μB", "spin moment of Ni": "μB"}, "notes": ["An atom's calculated moment is the spin within a sphere whose radius is about 0.4 of its shortest bond. That isn't what is measured: in an ionic crystal it leaves out part of the ion's spin, a tenth in one test. So no difference from a measured moment is worked out.", "A ground state's magnetic order is among collinear orders.", "A ground state's net spin moment is of the spins alone.", "A ground state's spin moment of Ti is of the spin within an atomic sphere.", "A ground state's spin moment of Ni is of the spin within an atomic sphere.", "A hybrid's magnetic order is among a few collinear orders from r²SCAN's search.", "The starting structure is a calculated one from the Materials Project, with 2 atoms in the primitive cell.", "Each ground state has the lowest of a few collinear magnetic orders, which needn't be the real crystal's.", "A method without structure_from relaxed the crystal itself. Its time sums all of its runs on this crystal, with any search of magnetic orders. A method with structure_from starts from that ground state, whose runs its time leaves out, and so does one with relaxed_again_from, which then relaxes the crystal by its own method. Runs on elements and free atoms, which many crystals share, are mostly left out too. Machines differ, so like runs' times can differ severalfold. K-points are counted before symmetry."], "calculated": {"the local density approximation": [{"method": "LDA", "program": "our DFT code", "values": {"magnetic order": "none", "net spin moment": 0.0, "spin moment of Ti": 0.0, "spin moment of Ni": 0.0}, "vCPU_hours": 0.089, "longest_run": "Our DFT code, LDA single point (4 atoms, 1,000 k-points, spin-polarised, light settings): 17 s on 4 vCPUs (Intel Xeon)"}], "GGAs": [{"method": "AM05", "program": "VASP 6.6.1", "values": {"magnetic order": "none", "net spin moment": 0.0, "spin moment of Ti": 0.0, "spin moment of Ni": 0.0}}, {"method": "BLYP", "program": "our DFT code", "values": {"magnetic order": "none", "net spin moment": 0.0, "spin moment of Ti": 0.0, "spin moment of Ni": 0.0}, "vCPU_hours": 0.1, "longest_run": "Our DFT code, BLYP single point (4 atoms, 1,024 k-points, spin-polarised, light settings): 24 s on 4 vCPUs (AMD EPYC)"}, {"method": "PBE", "program": "VASP 6.6.1", "values": {"magnetic order": "none", "net spin moment": 0.0, "spin moment of Ti": 0.0, "spin moment of Ni": 0.0}}, {"method": "PBE", "program": "our DFT code", "values": {"magnetic order": "none", "net spin moment": 0.0, "spin moment of Ti": 0.0, "spin moment of Ni": 0.0}, "vCPU_hours": 0.092, "longest_run": "Our DFT code, PBE single point (4 atoms, 1,024 k-points, spin-polarised, light settings): 19 s on 4 vCPUs (AMD EPYC)"}, {"method": "PBEsol", "program": "our DFT code", "values": {"magnetic order": "none", "net spin moment": 0.0, "spin moment of Ti": 0.0, "spin moment of Ni": 0.0}, "vCPU_hours": 0.067, "longest_run": "Our DFT code, PBEsol single point (4 atoms, 1,024 k-points, spin-polarised, light settings): 8 s on 4 vCPUs (AMD EPYC)"}, {"method": "PBEsol", "program": "VASP 6.6.1", "values": {"magnetic order": "none", "net spin moment": 0.0, "spin moment of Ti": 0.0, "spin moment of Ni": 0.0}}, {"method": "revPBE", "program": "our DFT code", "values": {"magnetic order": "none", "net spin moment": 0.0, "spin moment of Ti": 0.0, "spin moment of Ni": 0.0}, "vCPU_hours": 0.12, "longest_run": "Our DFT code, revPBE single point (4 atoms, 1,024 k-points, spin-polarised, light settings): 36 s on 4 vCPUs (Intel Xeon)"}, {"method": "RPBE", "program": "our DFT code", "values": {"magnetic order": "none", "net spin moment": 0.0, "spin moment of Ti": 0.0, "spin moment of Ni": 0.0}, "vCPU_hours": 0.1, "longest_run": "Our DFT code, RPBE single point (4 atoms, 1,024 k-points, spin-polarised, light settings): 20 s on 4 vCPUs (AMD EPYC)"}], "GGAs with dispersion forces": [{"method": "BEEF-vdW", "program": "VASP 6.6.1", "values": {"magnetic order": "none", "net spin moment": 0.0, "spin moment of Ti": 0.0, "spin moment of Ni": 0.0}}, {"method": "optB86b-vdW", "program": "VASP 6.6.1", "values": {"magnetic order": "none", "net spin moment": 0.0, "spin moment of Ti": 0.0, "spin moment of Ni": 0.0}}, {"method": "optB88-vdW", "program": "VASP 6.6.1", "values": {"magnetic order": "none", "net spin moment": 0.0, "spin moment of Ti": 0.0, "spin moment of Ni": 0.0}}, {"method": "PBE+D3", "program": "our DFT code", "values": {"magnetic order": "none", "net spin moment": 0.0, "spin moment of Ti": 0.0, "spin moment of Ni": 0.0}, "vCPU_hours": 0.081, "longest_run": "Our DFT code, PBE+D3 single point (4 atoms, 1,024 k-points, spin-polarised, light settings): 15 s on 4 vCPUs (Intel Xeon)"}, {"method": "rev-vdW-DF2", "program": "VASP 6.6.1", "values": {"magnetic order": "none", "net spin moment": 0.0, "spin moment of Ti": 0.0, "spin moment of Ni": 0.0}}, {"method": "revPBE+D3", "program": "our DFT code", "values": {"magnetic order": "none", "net spin moment": 0.0, "spin moment of Ti": 0.0, "spin moment of Ni": 0.0}, "vCPU_hours": 0.087, "longest_run": "Our DFT code, revPBE+D3 single point (4 atoms, 1,024 k-points, spin-polarised, light settings): 11 s on 4 vCPUs (AMD EPYC)"}, {"method": "rVV10", "program": "VASP 6.6.1", "values": {"magnetic order": "none", "net spin moment": 0.0, "spin moment of Ti": 0.0, "spin moment of Ni": 0.0}}, {"method": "vdW-DF-cx", "program": "VASP 6.6.1", "values": {"magnetic order": "none", "net spin moment": 0.0, "spin moment of Ti": 0.0, "spin moment of Ni": 0.0}}, {"method": "vdW-DF2", "program": "VASP 6.6.1", "values": {"magnetic order": "none", "net spin moment": 0.0, "spin moment of Ti": 0.0, "spin moment of Ni": 0.0}}, {"method": "vdW-DF3-opt2", "program": "VASP 6.6.1", "values": {"magnetic order": "none", "net spin moment": 0.0, "spin moment of Ti": 0.0, "spin moment of Ni": 0.0}}], "meta-GGAs": [{"method": "LAK", "program": "VASP 6.6.1", "qualified_as": {"net spin moment": "in its own antiferromagnetic order"}, "values": {"magnetic order": "antiferromagnetic", "net spin moment": 0.0, "spin moment of Ti": 0.0, "spin moment of Ni": 0.94}, "notes_on_the_results": {"notes": ["Its relaxed structure has space group P4/mmm."]}}, {"method": "MS2", "program": "VASP 6.6.1", "qualified_as": {"net spin moment": "in its own antiferromagnetic order"}, "notes": ["In our tests on magnetic metals, MS2's runs in VASP on one structure settled in states up to 0.17 eV per atom apart."], "values": {"magnetic order": "antiferromagnetic", "net spin moment": 0.0, "spin moment of Ti": 0.0, "spin moment of Ni": 0.59}}, {"method": "OFR2", "program": "VASP 6.6.1", "values": {"magnetic order": "none", "net spin moment": 0.0, "spin moment of Ti": 0.0, "spin moment of Ni": 0.0}}, {"method": "revTPSS", "program": "VASP 6.6.1", "values": {"magnetic order": "none", "net spin moment": 0.0, "spin moment of Ti": 0.0, "spin moment of Ni": 0.0}}, {"method": "r²SCAN", "program": "our DFT code", "values": {"magnetic order": "none", "net spin moment": 0.0, "spin moment of Ti": 0.0, "spin moment of Ni": 0.0}, "vCPU_hours": 0.26, "longest_run": "Our DFT code, r²SCAN relaxation (2 atoms, 3,456 k-points, spin-polarised, 3 steps): 48 s on 4 vCPUs (Intel Xeon)"}, {"method": "r²SCAN", "program": "VASP 6.6.1", "values": {"magnetic order": "none", "net spin moment": 0.0, "spin moment of Ti": 0.0, "spin moment of Ni": 0.0}}, {"method": "r²SCAN", "program": "ABINIT 10.8.3", "values": {"magnetic order": "none", "net spin moment": 0.0, "spin moment of Ti": 0.0, "spin moment of Ni": 0.0}}, {"method": "r²SCAN+D3", "program": "our DFT code", "values": {"magnetic order": "none", "net spin moment": 0.0, "spin moment of Ti": 0.0, "spin moment of Ni": 0.0}, "vCPU_hours": 0.35, "longest_run": "Our DFT code, r²SCAN+D3 relaxation (2 atoms, 3,456 k-points, spin-polarised, 4 steps): 85 s on 4 vCPUs (Intel Xeon)"}, {"method": "r²SCAN+D4", "program": "our DFT code", "values": {"magnetic order": "none", "net spin moment": 0.0, "spin moment of Ti": 0.0, "spin moment of Ni": 0.0}, "vCPU_hours": 0.24, "longest_run": "Our DFT code, r²SCAN+D4 relaxation (2 atoms, 3,456 k-points, spin-polarised, 3 steps): 41 s on 4 vCPUs (AMD EPYC)"}, {"method": "r²SCAN+rVV10", "program": "our DFT code", "values": {"magnetic order": "none", "net spin moment": 0.0, "spin moment of Ti": 0.0, "spin moment of Ni": 0.0}, "vCPU_hours": 0.35, "longest_run": "Our DFT code, r²SCAN+rVV10 single point (4 atoms, 1,024 k-points, spin-polarised, light settings): 71 s on 4 vCPUs (Intel Xeon)"}, {"method": "r²SCAN-L", "program": "VASP 6.6.1", "caution": "Some of these results are doubtful; see the notes after them.", "values": {"magnetic order": "none", "net spin moment": 0.0, "spin moment of Ti": 0.0, "spin moment of Ni": 0.0}, "notes_on_the_results": {"notes": ["No lower state came from starting with parallel or opposed spins. But a rougher run with a net moment of 1 μB held in the primitive cell lay 12.1 meV per atom lower, so a state with moments probably lies lower."]}}], "hybrid functionals": [{"method": "B3LYP", "program": "our DFT code", "qualified_as": {"magnetic order": "its energy against the other sort of order wasn't established"}, "values": {"magnetic order": "ferromagnetic", "net spin moment": 2.0, "spin moment of Ti": 0.77, "spin moment of Ni": 1.07}, "vCPU_hours": 1.8, "longest_run": "Our DFT code, B3LYP relaxation (2 atoms, 1,458 k-points, spin-polarised, 4 steps): 2.8 min on 16 vCPUs (AMD EPYC)"}, {"method": "HSE06", "program": "our DFT code", "qualified_as": {"magnetic order": "its energy against the other sort of order wasn't established"}, "values": {"magnetic order": "ferromagnetic", "net spin moment": 2.01, "spin moment of Ti": 0.69, "spin moment of Ni": 1.2}, "vCPU_hours": 1.9, "longest_run": "Our DFT code, HSE06 relaxation (2 atoms, 1,458 k-points, spin-polarised, 4 steps): 2.6 min on 16 vCPUs (AMD EPYC)"}, {"method": "HSE06+D3", "program": "our DFT code", "qualified_as": {"magnetic order": "its energy against the other sort of order wasn't established"}, "values": {"magnetic order": "ferromagnetic", "net spin moment": 2.0, "spin moment of Ti": 0.69, "spin moment of Ni": 1.17}, "vCPU_hours": 3.1, "longest_run": "Our DFT code, HSE06+D3 relaxation (2 atoms, 13×13×13 k-mesh, spin-polarised, 3 steps): 6.5 min on 16 vCPUs (Intel Xeon)"}, {"method": "HSEsol", "program": "our DFT code", "qualified_as": {"magnetic order": "its energy against the other sort of order wasn't established"}, "values": {"magnetic order": "ferromagnetic", "net spin moment": 2.01, "spin moment of Ti": 0.69, "spin moment of Ni": 1.16}, "vCPU_hours": 1.3, "longest_run": "Our DFT code, HSEsol relaxation (2 atoms, 1,458 k-points, spin-polarised, 3 steps): 1.7 min on 16 vCPUs (AMD EPYC)"}, {"method": "r²SCAN0", "program": "our DFT code", "qualified_as": {"magnetic order": "its energy against the other sort of order wasn't established"}, "values": {"magnetic order": "ferromagnetic", "net spin moment": 2.0, "spin moment of Ti": 0.65, "spin moment of Ni": 1.33}, "vCPU_hours": 1.7, "longest_run": "Our DFT code, r²SCAN0 relaxation (2 atoms, 1,458 k-points, spin-polarised, 4 steps): 2.8 min on 16 vCPUs (AMD EPYC)"}, {"method": "r²SCANh", "program": "our DFT code", "qualified_as": {"magnetic order": "its energy against the other sort of order wasn't established"}, "values": {"magnetic order": "ferromagnetic", "net spin moment": 1.99, "spin moment of Ti": 0.71, "spin moment of Ni": 1.12}, "vCPU_hours": 2.5, "longest_run": "Our DFT code, r²SCANh relaxation (2 atoms, 1,458 k-points, spin-polarised, 4 steps): 5.9 min on 16 vCPUs (AMD EPYC)"}]}, "without_a_value": [{"methods": ["PBE0 in our DFT code"], "why": "It gave no result. The electrons lost their state as the crystal relaxed in PBE0."}, {"methods": ["PBE+U in our DFT code"], "why": "Our set-up doesn't run it: PBE+U's Hubbard U and elements' energies were fitted to oxides, and don't hold in an alloy."}, {"methods": ["SCAN in VASP"], "why": "Our set-up doesn't run it."}]}